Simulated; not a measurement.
{"formula": "CoBr2", "space_group": "P-3m1", "property": "relaxed structure and ground state", "method": {"name": "vdW-DF2", "program": "VASP 6.6.1", "in_general": "The crystal is relaxed with density functional theory in VASP, a plane-wave PAW code, using vdW-DF2, a nonlocal van der Waals functional, with spin. DFT starts from a learned potential's guess (PET-MAD or PET-OMat) where that lies near the starting structure, and from the starting structure too where the guess goes far. A few collinear magnetic orders are tried wherever a moment survives, and the relaxation keeps the starting symmetry unless such an order lowers it. All this is at 0 K, for perfectly ordered crystals, without zero-point energy, spin–orbit coupling or a Hubbard U. VASP gives the energies, forces and stresses, and our own optimiser moves the atoms and the cell, with the stress corrected for the finite cutoff.", "caveats": ["This functional's exchange is a GGA's, which makes a magnetic insulator's gap far too narrow, or closes it. In our test rev-vdW-DF2 gave NiCl₂ 1.0 eV, where HSE06 gave 4.2."]}, "notes": ["This functional's exchange is a GGA's, which makes a magnetic insulator's gap far too narrow, or closes it. In our test rev-vdW-DF2 gave NiCl₂ 1.0 eV, where HSE06 gave 4.2."], "structure": {"cell": {"a": 3.893, "c": 6.198}, "sites": [["Co", "1a", 0, 0, 0], ["Br", "2d", "1/3", "2/3", 0.2347]], "relaxed_in": "vdW-DF2", "starting_structure": "a calculated one from the Materials Project", "before_relaxation": {"space_group": "P-3m1", "cell": {"a": 3.743, "c": 6.413}, "sites": [["Co", "1a", 0, 0, 0], ["Br", "2d", "1/3", "2/3", 0.222]]}}, "values": {"volume_Å3_per_atom": 27.12, "density_g_per_cm3": 4.46, "formation_energy_eV_per_atom": -0.434, "band_gap_eV": 0.59, "least_direct_gap_eV": 0.62, "magnetic_order": "antiferromagnetic", "net_spin_moment_μB_per_formula_unit": 0.0, "largest_atomic_spin_moment_μB": 2.46}, "measured": ["Measured at an unlisted temperature: a = 3.728 Å and c = 6.169 Å (Wilkinson et al., Physical Review, 1959; COD 9016149). The relaxed volume is 9.6% larger. Only the cell is compared, since that entry's coordinates are uncertain."], "notes_on_the_results": {"notes": ["Relaxed CoBr₂: space group P-3m1, 3 atoms in the primitive cell, 27.12 Å³ per atom, 4.46 g/cm³", "Neighbours: Co has 6 Br at 2.68 Å [CoBr₆ octahedron, angles 87 to 93°]. Br has 3 Co at 2.68 Å. The shortest Co–Co distance is 3.89 Å.", "The strongest bonds, judged by their lengths, form layers, and the shortest contact between those is Br–Br at 3.98 Å.", "Formation energy: −0.434 eV per atom, from ferromagnetic hcp Co (space group P6_3/mmc) and solid Br₂ (space group Cmce).", "Magnetism: antiferromagnetic, with no net moment. Spins are opposed in 2/3 of the Co–Co pairs at 3.89 Å. The moments within atomic spheres, whose radii are about 0.4 of each atom's shortest bond and so grow with it, are Co ±2.46, Br ±0.05 μB.", "This is the lowest state found from seven collinear starts. On the structure relaxed from parallel spins, rougher runs with fewer k-points give the states these energies in meV per Co, by the share of Co–Co pairs that are opposed: this order (2/3 at 3.89 Å, all at 6.24 Å and 1/3 at 6.73 Å), −7.7; 2/3 at 3.89 Å, none at 6.24 Å and 1/3 at 6.73 Å, −7.0; none at 3.89 Å, all at 6.24 Å and none at 6.73 Å, −7.0; 2/3 at 3.89 Å, none at 6.24 Å and 2/3 at 6.73 Å, −4.1; parallel, 0. With each relaxed and with the full k-points, this state lies 8.1 meV per Co below parallel spins. The list leaves out further states, from −2.4 up.", "This order strains the crystal by up to 0.2%, which is averaged out in the structure above.", "Band gap (vdW-DF2): 0.59 eV, indirect. The least direct gap is 0.62 eV. That is in the zone of the magnetic cell, which is 4 times as large as the crystal's primitive cell and folds its bands."]}, "run_times": {"this_calculation": ["VASP, vdW-DF2 single point, 10 runs: from 14 s (3 atoms, 75 k-points, spin-polarised, light settings) to 2.2 min (12 atoms, 48 k-points, spin-polarised, light settings) on 16 vCPUs (AMD EPYC), summing to 8.9 min.", "The learned potential PET-OMat, finite-difference Hessian to precondition DFT's relaxation, 5 runs: from 8 s (3 atoms) to 10 s (12 atoms) on 4 vCPUs (AMD EPYC), summing to 45 s.", "VASP, vdW-DF2 relaxation, 5 runs (spin-polarised): from 91 s (3 atoms, 144 k-points, 3 steps) to 12 min (12 atoms, 72 k-points, 4 steps) on 16 vCPUs, summing to 24 min.", "VASP, vdW-DF2 single point with band energies (12 atoms, 72 k-points, bands at 152 k-points, spin-polarised): 11 min on 16 vCPUs (AMD EPYC).", "Together these used 12 vCPU-hours."]}}